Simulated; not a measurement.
{"formula": "KRhNpSe3", "space_group": "P2_1/m", "property": "electric field gradients and quadrupole couplings", "method": {"name": "r²SCAN+rVV10", "program": "dft", "known_error": "In our tests on 74 crystals, none a known magnet or with a U, 83 quadrupole couplings lay typically 10% from the measured ones, but small ones can be far off, and in four salts with nearly degenerate d orbitals Fe's Mössbauer splittings were mostly 1.6 to 3 times too large."}, "notes": ["The gradients are for atoms at rest. Vzz is the tensor's principal value of largest size. A coupling is the size of eQVzz/h, for the isotope's tabulated quadrupole moment Q (Stone, IAEA, INDC(NDS)-0833, 2021). A site's number counts its element's sites in the structure's order.", "Spin–orbit coupling is left out, which can move the gradients at and beside Np. In our tests it moved some heavy elements' by next to nothing, and Bi's in Bi₂Se₃ by over half.", "The gradients are those of the magnetic state, whose order, uneven filling of the orbitals or slight distortion can give a site a gradient or an asymmetry that the structure's symmetry forbids. Where it makes a site's atoms differ, the largest is given. An NQR line leaves out the hyperfine field of that order, which would split it.", "The remaining notes are on the crystal's structure and ground state.", "A partly filled 5f shell has several states in r²SCAN, and a calculation can end in one that is up to 0.1 eV per atom above the lowest, with another gap and another ranking of the magnetic orders.", "The ground state's moments on neptunium are the spins alone, without the orbital moments that spin–orbit coupling brings. The real moments on neptunium, and their order, may be quite different, or they may vanish.", "r²SCAN puts the filled 5f levels of neptunium too high and the empty ones too low, which can close a gap.", "r²SCAN+rVV10 can give a metal moments that are too large, or that the real one lacks, and can choose the wrong order."], "caution": "Some of these results are doubtful; see the notes after them.", "values": {"sites": {"K": {"Vzz_1e21_V_per_m2": -0.95, "asymmetry": 0.71, "Vzz_axis": "at 39° to its shortest bond (to Se)", "isotope": "39K", "quadrupole_coupling_size_MHz": 1.38, "highest_NQR_line_MHz": 0.745}, "Rh": {"Vzz_1e21_V_per_m2": 6.28, "asymmetry": 0.92}, "Np": {"Vzz_1e21_V_per_m2": null}, "Se1": {"Vzz_1e21_V_per_m2": 19.1, "asymmetry": 0.06}, "Se2": {"Vzz_1e21_V_per_m2": 1.16, "asymmetry": 0.56}, "Se3": {"Vzz_1e21_V_per_m2": -15.8, "asymmetry": 0.28}}}, "structure": {"cell": {"a": 8.925, "b": 4.112, "c": 9.411, "beta": 106.18}, "sites": [["K", "2e", 0.1929, 0.25, 0.2349], ["Rh", "2e", 0.0808, 0.25, 0.5872], ["Np", "2e", 0.6769, 0.25, 0.1549], ["Se", "2e", 0.1098, 0.25, 0.8621], ["Se", "2e", 0.5509, 0.25, 0.8365], ["Se", "2e", 0.7985, 0.25, 0.4713]], "relaxed_in": "r²SCAN+rVV10", "starting_structure": "a calculated one from the Alexandria database"}, "ground_state": {"method": "r²SCAN+rVV10", "program": "dft", "energy_above_hull_meV_per_atom": 117, "magnetic_order": "antiferromagnetic"}, "notes_on_the_results": {"notes": ["In 10²¹ V/m², Vzz comes out as +7.57 (asymmetry 0.67) at Np. That isn't given as a value, since the f shell may be partly filled, and this calculation can't be relied on for which of its orbitals are filled.", "At Rh, Se1, Se2 and Se3, a coarser mesh of k-points may change the gradient by up to a quarter, or by 0.04 × 10²¹ V/m² where it is small.", "Where the asymmetry is near 1, Vzz's sign and axis say little."]}, "run_times": {"this_property": ["r²SCAN+rVV10 single point with electric field gradients, 2 runs (24 atoms, spin-polarised): 6.5 min (288 k-points) and 6.7 min (144 k-points) on 16 vCPUs (Intel Xeon)."]}}